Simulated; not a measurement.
{"formula": "In4Se3", "space_group": "Pnnm", "property": "pair of antisites", "of": {"defect": "In and Se on each other's sites", "charge": 0}, "method": {"name": "r²SCAN+rVV10 supercell, relaxed in a fixed cell", "program": "dft", "known_error": "It wasn't checked against measurement; in our tests larger cells changed it by up to 0.52 eV, and may change it by more where the two atoms aren't neighbours or leave their sites."}, "notes": ["Only the neutral defect was calculated, though in a crystal with a gap a charged one may cost less.", "An element's sites are numbered in the order in which the structure lists them."], "caution": "The crystal's structure or ground state is in some doubt; see the notes after the results.", "structure": {"cell": {"a": 12.369, "b": 15.302, "c": 4.099}, "sites": [["In", "4g", 0.0251, 0.1865, 0], ["In", "4g", 0.1048, 0.4253, 0], ["In", "4g", 0.1434, 0.0327, 0], ["In", "4g", 0.1607, 0.7099, 0], ["Se", "4g", 0.3432, 0.4241, 0], ["Se", "4g", 0.3484, 0.0957, 0], ["Se", "4g", 0.3609, 0.7704, 0]], "relaxed_in": "r²SCAN+rVV10", "starting_structure": "a calculated one from the Materials Project"}, "values": {"energy_to_exchange_two_nearby_atoms_eV": null}, "ground_state": {"method": "r²SCAN+rVV10", "program": "dft", "energy_above_hull_meV_per_atom": 9, "magnetic_order": "none"}, "notes_on_the_results": {"notes": ["Its energy isn't settled. Of the 52 atoms over 5.6 Å away, it moves 1 by more than the 0.5 Å that is allowed. The largest such move is In's 0.76 Å, so the supercell may be too small for it, or the crystal unstable. In a supercell of 84 atoms that repeats every 12.3 Å, the calculation gave 1.71 eV for the exchange of In1–Se3 (2.80 Å). A lone swap's energy in this crystal may be very different, so nothing here counts as a value. A learned potential (PET-OMat) gave DFT its first guess. In2–Se2 (3.37 Å), In2–Se1 (2.95 Å) and In1–Se1 (3.48 Å) don't count, since on relaxing one of the two atoms goes back to its own site.", "The remaining notes are on the crystal's structure and ground state.", "In r²SCAN+rVV10, a gap as narrow as this crystal's is often half the real one, or less."]}, "run_times": {"this_property": ["The learned potential PET-OMat, relaxations of a supercell with an antisite pair, 2 runs (84 atoms): 85 s (7 defect positions) and 2.8 min (14 defect positions) on 16 vCPUs (AMD EPYC).", "r²SCAN+rVV10 relaxation in a fixed cell, 24 runs (84 atoms, 4 k-points): from 58 s (8 steps) to 4.2 min (11 steps) on 16 vCPUs, summing to 47 min.", "r²SCAN+rVV10 single point, 46 runs (84 atoms): from 38 s (4 k-points, spin-polarised) to 6.0 min (3×3×3 k-mesh) on 16 vCPUs, summing to 67 min.", "r²SCAN+rVV10 single point, 2 runs (28 atoms): 24 s (12 k-points) and 47 s (81 k-points) on 4 vCPUs (Intel Xeon 6975P-C).", "Together these used 32 vCPU-hours.", "Its runs, timed or not, include those on the perfect crystal."]}}